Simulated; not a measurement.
{"formula": "LaYCr2O8", "space_group": "I-4m2", "property": "refractive index and optical absorption", "method": {"name": "r²SCAN+U by independent particles, moved to HSE06's gap, without excitons, local fields, phonons or spin–orbit coupling", "program": "dft", "known_error": "We have no test on magnets, and in our tests on 54 other crystals with direct gaps over 1.2 eV, it missed the refractive index measured below the gap by 3% on average."}, "notes": ["HSE06 can hold up moments and open a false gap in a compound that is really a metal, as many with one d electron or a mixed valence are.", "The onsets share the error of HSE06's gap. In our tests on 44 magnetic insulators of 3d metals, HSE06 missed the measured gap, mostly an edge of absorption, by 0.7 eV on average, and was usually too wide.", "Coordinates of k are in the reciprocal axes of the conventional cell.", "The remaining notes are on the crystal's structure and ground state.", "r²SCAN+U can choose the wrong magnetic order, or give one to a crystal that really has none."], "caution": "Some of these results are doubtful; see the notes after them.", "structure": {"cell": {"a": 7.286, "c": 6.361}, "sites": [["La", "2a", 0, 0, 0], ["Y", "2c", 0, 0.5, 0.25], ["Cr", "2b", 0, 0, 0.5], ["Cr", "2d", 0, 0.5, 0.75], ["O", "8i", 0.1857, 0, 0.6629], ["O", "8i", 0.3257, 0, 0.0745]], "relaxed_in": "r²SCAN+U (U = 1 eV on Cr)", "starting_structure": "a calculated one from the Alexandria database"}, "values": {"refractive_index_at_long_wavelengths": 2.12, "electronic_permittivity": 4.48, "refractive_index_at_589_nm": 2.38, "refractive_index_at_589_nm_by_polarisation": {"across c": 2.35, "along c": 2.42}, "birefringence_at_long_wavelengths": 0.13, "birefringence_at_589_nm": 0.07, "abbe_number": null, "onset_of_direct_absorption_at_1_per_μm_eV": 2.29, "onset_above_band_gap_eV": 0.21, "onset_of_direct_absorption_at_10_per_μm_eV": 2.45, "direct_absorption_at_589_nm_per_μm": 0, "efficiency_of_an_ideal_solar_cell_0.5_μm_thick_by_direct_absorption_percent": 12.3}, "ground_state": {"method": "r²SCAN+U", "program": "dft", "energy_above_hull_meV_per_atom": 24, "magnetic_order": "ferromagnetic"}, "notes_on_the_results": {"notes": ["Every transition is moved up by 1.76 eV, which makes the least direct gap 2.20 eV, as in HSE06. The band gap in HSE06 is 2.07 eV, and without phonons nothing is absorbed between the two.", "The transition across r²SCAN+U's least direct gap, at the zone-boundary point k = (1, 0, 0), is forbidden or nearly so: its Kane energy 2|p|²/m is under 0.01 eV. No transition at that point up to 3.0 eV higher has a mean Kane energy of 1 eV.", "The polarisations' onsets lie close together: their spread, from where one reaches 1 per μm to where all do, is 0.02 eV.", "Up to 9 eV, the mean ε₂, smoothed, has 5 peaks, of which the lowest in energy and the most prominent are 5.1 at 2.5 eV, 2.5 at 4.7 eV, 2.6 at 5.7 eV and 5.5 at 8.4 eV.", "The mean index doesn't rise from 656 nm to 486, where it is 2.28 and 2.02, so it has no Abbe number.", "Sunlight (AM1.5G) offers 13.1 mA/cm² above the band gap of 2.07 eV, of which a film 500 nm thick on a mirror, with no reflection at its front, absorbs 7.6 by direct transitions. With only the radiative loss of a perfect absorber with that gap, a film's efficiency would be 12.3%. That is as uncertain as the absorption near the edge.", "The shift exceeds the gap that it corrects, so the strength of the absorption near the edge is uncertain. Where that absorption is strong, the index is uncertain too, even at long wavelengths. In a magnet one shift for all transitions is crude, and those within an ion's own shell, which colour many such crystals, are missing. r²SCAN+U misplaces the f levels of La, so the transitions from or to them are unreliable.", "The remaining notes are on the crystal's structure and ground state.", "In our tests on oxides of tetravalent or pentavalent Cr, so narrow a gap in r²SCAN with a U was typically a quarter of HSE06's. So it may be several times too narrow, though the only one that we could set against measurement was too wide."]}, "run_times": {"this_property": ["HSE06 single point with band energies (12 atoms, 45 k-points, bands at 7 k-points, spin-polarised): 40 s on 16 vCPUs (AMD EPYC).", "r²SCAN+U single point with independent-particle optics, 2 runs (12 atoms, 256 k-points, spin-polarised): 77 s (1 k-point for the optics, 42 empty bands) and 9.7 min (64 empty bands) on 4 vCPUs (AMD EPYC).", "Together these used 55 vCPU-minutes."]}}